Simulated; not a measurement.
{"formula": "Ba2Pt2Sn", "space_group": "C2/c", "property": "plasma frequency and Fermi velocity", "method": {"name": "r²SCAN", "program": "The DFT code and BoltzTraP2 26.3.1", "known_error": "In our tests on 28 metals, its plasma frequencies missed the measured ones by 13% in the median and were mostly too high, most of all in the magnets Fe and FeSn, at 1.7 and 2.6 times the measured."}, "notes": ["BoltzTraP2 interpolated the bands from 1543 irreducible k-points. The sums over the Fermi surface are at 300 K, without spin–orbit coupling. The plasma frequency is Drude's, unscreened. All electrons are taken to have one mean free path λ, which isn't calculated. Correlations that make electrons heavier are left out."], "values": {"plasma_frequency_eV": 2.46, "rms_fermi_velocity_1e5_m_per_s": 3.14, "resistivity_times_mean_free_path_1e-16_ohm_m2": 28.0, "lowest_plasma_frequency_eV": 2.08, "highest_plasma_frequency_eV": 2.84, "resistivity_times_mean_free_path_along_best_axis_1e-16_ohm_m2": 22.9, "resistivity_times_mean_free_path_along_worst_axis_1e-16_ohm_m2": 34.2}, "structure": {"cell": {"a": 10.488, "b": 6.276, "c": 8.579, "beta": 102.95}, "sites": [["Ba", "8f", 0.1467, 0.1385, 0.1443], ["Pt", "8f", 0.1363, 0.3668, 0.4947], ["Sn", "4e", 0, 0.6207, 0.25]], "relaxed_in": "r²SCAN", "starting_structure": "a calculated one from the Alexandria database"}, "ground_state": {"method": "r²SCAN", "program": "dft", "energy_above_hull_meV_per_atom": 49, "magnetic_order": "none"}, "notes_on_the_results": {"notes": ["The plasma frequency is 2.84 eV at 21° from [10−1], 2.40 at 9° from [101] and 2.08 along b, with a root mean square of 2.46. On their own k-mesh, these sums have 0.64 states per eV and atom at the Fermi level.", "The resistivity times λ is 22.9 × 10⁻¹⁶ Ω m² at 15° from [10−1], 29.4 at 3° from [101] and 34.2 along b, with a harmonic mean of 28.0."]}, "run_times": {"this_property": ["r²SCAN single point with band energies, 8 runs (10 atoms, 192 k-points): from 15 s (bands at 85 k-points) to 40 s (bands at 320 k-points) on 16 vCPUs, summing to 3.9 min.", "BoltzTraP2, band interpolation and Boltzmann transport, 4 runs (10 atoms, 4 bands): from 2 s (85 irreducible k-points) to 13 s (1,543 irreducible k-points) on 4 vCPUs (AMD EPYC), summing to 24 s.", "Together these used 64 vCPU-minutes."]}}